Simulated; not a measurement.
{"material": "amorphous Al₈₈Hf₁₂ oxide", "nominal_atomic_percent": {"Al": 34.38, "Hf": 4.69, "O": 60.94}, "how_its_cells_were_made": "The learned potential PET-MAD-S 1.6 cooled 6 melts of about 99 atoms (starting temperature 3000 to 3400 K) at 67 to 75 K/ps, with its pressure corrected to DFT's, to 45% of their starting temperature, and then to 300 K in a few ps. VASP, in r²SCAN+rVV10 without spin, then relaxed each glass's atoms and volume at 0 K. Springs kept the hot anions from pairing. So fast a quench leaves more disorder than a real glass has, and the composition may really crystallise or unmix.", "cell": "Number 1 of 6. One cell's values scatter about the glass's.", "atoms_in_the_cell": {"Al": 34, "Hf": 5, "O": 61}, "structure": {"method": "A learned potential's quench, last relaxed in r²SCAN+rVV10 by our DFT code.", "cubic_cell_side_angstrom": 10.293, "positions_angstrom": {"Al": [[3.89, 4.09, 4.82], [8.35, 3.49, 8.13], [6.53, 4.11, 3.61], [6.09, 1.95, 7.21], [10.26, 3.09, 1.41], [1.62, 9.6, 7.13], [1.88, 1.23, 1.33], [0.26, 9.32, 9.98], [5.47, 0.77, 9.97], [0.8, 1.99, 8.74], [4.14, 6.73, 3.16], [9.89, 7.48, 7.54], [6.41, 4.78, 6.6], [4.5, 0.01, 6.57], [7.08, 0.97, 4.24], [1.39, 2.36, 5.91], [10.0, 0.69, 3.6], [0.11, 5.91, 10.2], [3.72, 3.97, 7.99], [8.94, 7.9, 1.39], [8.24, 0.29, 8.72], [2.8, 5.85, 0.1], [7.64, 8.89, 6.31], [7.34, 6.39, 9.04], [2.4, 9.22, 3.99], [6.02, 6.4, 1.14], [5.34, 7.35, 6.22], [7.39, 6.93, 3.82], [7.85, 4.01, 0.64], [8.21, 0.7, 1.29], [1.34, 5.36, 3.03], [0.94, 4.6, 7.69], [10.12, 8.0, 4.42], [3.06, 9.02, 1.15]], "Hf": [[9.28, 3.76, 4.74], [2.41, 6.54, 5.78], [4.07, 1.37, 3.62], [4.35, 8.29, 8.83], [4.49, 3.66, 1.19]], "O": [[9.18, 9.56, 0.9], [3.24, 9.69, 7.73], [5.93, 7.02, 2.8], [9.27, 8.01, 5.95], [10.2, 1.88, 4.87], [7.16, 0.33, 10.17], [7.69, 1.85, 7.95], [7.77, 0.13, 5.58], [8.82, 7.74, 3.16], [0.8, 6.27, 6.95], [4.88, 3.38, 3.33], [0.64, 8.7, 8.3], [2.98, 5.32, 3.85], [2.82, 0.1, 2.57], [0.12, 7.58, 0.48], [8.52, 2.44, 1.07], [3.04, 7.62, 10.19], [1.74, 8.52, 5.68], [9.9, 0.65, 9.2], [4.18, 7.27, 4.87], [5.59, 4.84, 5.05], [5.78, 0.69, 3.08], [6.51, 4.55, 1.69], [4.26, 5.82, 1.49], [5.41, 3.56, 7.47], [5.73, 6.99, 9.73], [1.15, 1.01, 7.09], [8.14, 8.97, 8.04], [0.17, 4.03, 3.07], [6.82, 7.68, 5.24], [5.53, 2.38, 0.27], [1.74, 9.99, 0.39], [0.58, 9.47, 3.77], [7.53, 2.74, 4.16], [5.43, 1.39, 5.68], [0.42, 1.54, 2.26], [3.17, 2.36, 1.85], [3.81, 7.07, 7.36], [5.16, 0.89, 8.22], [9.51, 4.63, 0.71], [1.18, 2.45, 0.15], [3.53, 10.19, 5.01], [8.35, 0.49, 3.03], [5.62, 8.94, 6.98], [4.47, 9.71, 0.21], [3.0, 8.02, 2.69], [1.47, 5.46, 9.18], [7.74, 6.8, 0.71], [10.03, 3.41, 8.38], [9.12, 6.4, 8.72], [0.85, 6.58, 4.18], [0.59, 3.97, 5.98], [7.41, 4.48, 9.28], [6.47, 6.31, 7.38], [7.93, 5.24, 3.94], [8.03, 4.12, 6.52], [1.59, 5.53, 1.34], [3.32, 4.79, 6.43], [3.84, 4.51, 9.68], [2.89, 2.6, 4.95], [2.16, 3.11, 7.88]]}}, "density": {"method": "The volume that VASP's r²SCAN+rVV10 gave after the learned potential's quench.", "known_error": "It was 4% from the measured density (root mean square) in 45 oxide glasses and dense films.", "g_per_cm3": 4.24}, "thermal_conductivity": {"method": "Calculated by the harmonic theory of Allen and Feldman, in r²SCAN+rVV10 without spin, by our plane-wave PAW DFT code. That relaxed the cell's atoms again at its volume, to 0.003 eV/Å, and found its force constants by perturbation theory, at 500 eV and Γ. They were interpolated to 4×4×4 wavevectors, with the long-ranged forces of the Born charges. A mode's diffusivity sums its couplings to the others by the heat flux, and we gave that sum's delta function a Gaussian's standard deviation of 1.5 meV, which is four spacings of the lower half of the modes. The modes have Bose–Einstein statistics, and the structure is frozen at every temperature. Anharmonicity, the long free paths of sound waves, any electrons' heat and a film's interfaces are left out.", "known_error": "It usually reads low, and it failed its check on films. For about 55 bulk oxide glasses at room temperature, it gave a median 0.8 of the measured value, and 0.65 to 1.1 for eight in ten. About a quarter of those were measured as diffusivities, which we multiplied by our own heat capacities. For 19 oxide and nitride films the median was 0.8 too, but that range was 0.5 to 1.6, and it predicted the changes between one laboratory's films no better than assuming none. In–Zn and In–Ga–Zn oxides read 0.45 to 0.75, and no oxide of Hf or Zr could be checked. Other temperatures are nearly unchecked, and the cold values can be much lower still, as Si₃N₄'s was at 100 K.", "at_300_k_w_per_m_k": 1.27, "along_x_y_and_z_at_300_k_w_per_m_k": [1.29, 1.26, 1.24], "by_temperature_w_per_m_k": {"100 K": 0.452, "150 K": 0.738, "200 K": 0.967, "250 K": 1.14, "300 K": 1.27, "400 K": 1.43, "500 K": 1.53, "600 K": 1.58}}, "dielectric_response": {"method": "Perturbation theory in r²SCAN+rVV10 by our DFT code, on a shifted 2×2×2 mesh, with the ions' part from the harmonic modes at Γ. One soft mode can dominate that part in a cell.", "known_error": "These weren't themselves checked against measurements. In 356 oxide cells both constants were a median 2% above those of a method in VASP, whose static constant erred by about 25% against measured oxides. That one was 1.6 to 1.8 times too high for five of nine films with much La or Zr, and only 0.4 to 0.6 of the four highest measured constants, those of Nb₂O₅, SrTa₂O₆, LaLuO₃ and a bismuth borate.", "electronic_dielectric_constant": 3.05, "static_dielectric_constant": 10.0, "mean_born_charges_e": {"Al": 2.82, "Hf": 4.53, "O": -1.94}}, "run_times": ["r²SCAN+rVV10 relaxation, perturbation theory with a field and Allen–Feldman sums in our DFT code (100 atoms): 324 s on 16 vCPUs (AMD EPYC)."]}